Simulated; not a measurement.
{"formula": "Cs2Ni2Mo3O12", "space_group": "P2_13", "property": "band gap and magnetic moments under pressure", "method": {"name": "r²SCAN+U (U = 2.4 eV on Ni and 2.7 eV on Mo), from cells of slightly less and more volume with the shape and atoms relaxed, at 0 K", "program": "dft", "known_error": "In our tests of r²SCAN on nine mostly stiff crystals without moments, the gap's dE/d ln V was on average 1.0 eV from the measured one and its dE/dP 7 meV per GPa, though a soft crystal's error per GPa can be many times that, and those tests say nothing of a magnet's slopes."}, "notes": ["The remaining notes are on the crystal's structure and ground state.", "In our tests on oxides of divalent Mn or Ni, the gap in r²SCAN with a U was mostly too narrow, by up to 1.8 eV.", "r²SCAN+U can choose the wrong magnetic order, or give one to a crystal that really has none."], "caution": "The crystal's structure or ground state is in some doubt; see the notes after the results.", "values": {"gap_slope_with_pressure_meV_per_GPa": -36.0, "gap_slope_with_log_volume_eV": 1.8, "least_direct_gap_slope_with_log_volume_eV": 1.67, "log_moment_slope_with_log_volume": -0.01, "hydrostatic_bulk_modulus_GPa": 50.0}, "structure": {"cell": {"a": 10.776}, "sites": [["Cs", "4a", 0.0702, 0.0702, 0.0702], ["Cs", "4a", 0.2918, 0.2918, 0.2918], ["Ni", "4a", 0.5876, 0.5876, 0.5876], ["Ni", "4a", 0.8627, 0.8627, 0.8627], ["Mo", "12b", 0.0529, 0.7226, 0.1268], ["O", "12b", 0.0056, 0.5674, 0.1457], ["O", "12b", 0.0122, 0.9628, 0.7977], ["O", "12b", 0.0259, 0.8023, 0.2681], ["O", "12b", 0.08, 0.2102, 0.7351]], "relaxed_in": "r²SCAN+U (U = 2.4 eV on Ni and 2.7 eV on Mo)", "starting_structure": "a calculated one from the Materials Project"}, "ground_state": {"method": "r²SCAN+U", "program": "dft", "energy_above_hull_meV_per_atom": 0, "band_gap_eV": 4.09, "magnetic_order": "antiferromagnetic", "kind_of_order_is_decided_in_this_method": false}, "notes_on_the_results": {"notes": ["With 2% less and more volume (steps of 0.02 in ln V), and the shape and atoms relaxed, in the same magnetic order, the pressure changes by +1.03 and −0.96 GPa, which is a bulk modulus of 50.0 GPa.", "The r²SCAN+U gap changes by −40 meV when squeezed and by +32 meV when stretched, so dE/d ln V is 1.80 eV and dE/dP is −36.0 meV per GPa.", "The least direct gap changes by −36 meV when squeezed and by +31 meV when stretched, so its dE/d ln V is 1.67 eV and its dE/dP is −33.4 meV per GPa.", "The integral of the spin density's size, which is 0.21 μB per atom, changes by +0.03% when squeezed and by −0.03% when stretched, so d ln m/d ln V is −0.01.", "The remaining notes are on the crystal's structure and ground state.", "The magnetic order is undecided, since the lowest states are too close to rank with confidence."]}, "run_times": {"this_property": ["r²SCAN+U relaxation in a fixed cell, 6 runs (76 atoms, 32 k-points, spin-polarised): from 4.2 min (3 steps) to 19 min (4 steps) on 16 vCPUs, summing to 69 min.", "r²SCAN+U single point with band energies, 3 runs (76 atoms, 32 k-points, bands at 80 k-points, spin-polarised): 12 min each on 16 vCPUs (Intel Xeon), summing to 36 min.", "Together these used 28 vCPU-hours."]}}